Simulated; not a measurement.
{"formula": "CsScInTe3", "space_group": "P2_1/m", "property": "Bader charges", "method": {"name": "r²SCAN+rVV10, with Bader's analysis of the density", "program": "our DFT code", "known_error": "In our tests on over 100 crystals, our DFT code's and VASP's mean charges of an element differed by 0.01 e in the median, and by about 0.3 e at most, in perchlorates, where our DFT code's match a calculation with all the electrons."}, "notes": ["Sites are numbered by element in the order of the structure's list, and are given only where an element's atoms differ by 0.05 e or more.", "A Bader charge is not an oxidation state: in a salt it's usually smaller, and in an alloy it also counts how the atoms share the space.", "Our own script averages the atoms' charges, and gives any maximum of the density on a bond between two like atoms of a non-metal or metalloid to those atoms.", "Electrons between the atoms, as in an electride, count as an atom's unless the density has a maximum there.", "The values leave out spin–orbit coupling."], "values": {"mean_charges_e": {"Cs": 0.78, "Sc": 1.69, "In": 0.48, "Te": -0.98}, "charges_of_unlike_sites_e": {"Te1": -0.97, "Te2": -1.12, "Te3": -0.86}, "mean_basin_volumes_Å3": {"Cs": 38.9, "Sc": 11.8, "In": 25.8, "Te": 46.0}}, "structure": {"cell": {"a": 9.664, "b": 4.153, "c": 11.742, "beta": 110.95}, "sites": [["Cs", "2e", 0.2229, 0.25, 0.2782], ["Sc", "2e", 0.6327, 0.25, 0.1505], ["In", "2e", 0.1219, 0.25, 0.5739], ["Te", "2e", 0.1385, 0.25, 0.8196], ["Te", "2e", 0.5921, 0.25, 0.8938], ["Te", "2e", 0.6598, 0.25, 0.4113]], "relaxed_in": "r²SCAN+rVV10", "starting_structure": "a calculated one from the Alexandria database"}, "ground_state": {"method": "r²SCAN+rVV10", "program": "our DFT code", "energy_above_hull_meV_per_atom": 54, "magnetic_order": "none"}, "notes_on_the_results": {"notes": ["The basins leave out 2% of the cell, where the density is under 0.001 electrons per bohr³.", "The remaining notes are on the crystal's structure and ground state.", "Spin–orbit coupling takes the ground state's density of states at the Fermi level from 0.31 to 0.23 per eV per atom."]}, "run_times": {"this_property": ["Our DFT code, r²SCAN+rVV10 single point with Bader charges (12 atoms, 200 k-points): 20 s on 16 vCPUs (AMD EPYC)."]}}